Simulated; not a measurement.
{"formula": "VRhPdAu", "space_group": "P4mm", "property": "magnetic ground state among collinear orders", "method": {"name": "r²SCAN", "program": "dft", "known_error": "On metals of V to Ni other than oxides and halides in our tests, it told rightly whether a magnet has a net moment or is an antiferromagnet in 82 of 96, made strong magnets' net moments 14% too large on average, and gave moments to 13 of 22 that have no magnetic order. Its competing phases and elements may have used any of our builds. Put on one zero, their energies agreed within 0.13 meV per atom in nine of ten, but about one magnetic run in fifty ended in another state."}, "notes": ["The moments are spins alone, and a site's is that within a sphere whose radius is about 0.4 of its atom's shortest bond.", "The values with spin–orbit coupling rest on a further run, with no atom moved and the spins started along c. All the others leave it out.", "Plain r²SCAN's moments in the antiferromagnetic metals that we tested were about right where the measured ones are large, but 1 to 2 μB too high where those are about 2 μB or less. Plain r²SCAN also gives moments, small or large, to many metals that have no magnetic order."], "caution": "Some of these results are doubtful; see the notes after them.", "values": {"magnetic_order": "antiferromagnetic", "kind_of_order_is_decided_in_this_method": false, "net_moment_μB_per_formula_unit": 0.0, "site_moments_μB": {"V": [1.07, -1.07], "Rh": [0.07, -0.07]}, "with_spin_orbit": {"sizes_of_spin_moments_μB": {"V": 1.03}}, "without_it_on_the_same_k_points": {"sizes_of_spin_moments_μB": {"V": 1.04}}, "list_of_orders": [{"order": "the ground state's order (spins opposed in none of the V–V pairs at 2.79 Å, none at 3.95 Å and all at 7.67 Å)", "energy_meV_per_magnetic_atom": -1.1}, {"order": "spins opposed in none of the V–V pairs at 2.79 Å, none at 3.95 Å and half at 7.67 Å", "energy_meV_per_magnetic_atom": -0.3}, {"order": "parallel spins", "energy_meV_per_magnetic_atom": 0}, {"order": "spins opposed in 1/4 of the V–V pairs at 2.79 Å, half at 3.95 Å and none at 7.67 Å", "energy_meV_per_magnetic_atom": 2.6}, {"order": "spins opposed in all of the V–V pairs at 2.79 Å, none at 3.95 Å and all at 7.67 Å (0.7 μB on V)", "energy_meV_per_magnetic_atom": 66}]}, "structure": {"cell": {"a": 2.794, "c": 7.676}, "sites": [["V", "1a", 0, 0, 0], ["Rh", "1b", 0.5, 0.5, 0.2061], ["Pd", "1b", 0.5, 0.5, 0.7611], ["Au", "1a", 0, 0, 0.4851]], "relaxed_in": "r²SCAN", "starting_structure": "a calculated one from the Alexandria database"}, "ground_state": {"method": "r²SCAN", "program": "dft", "energy_above_hull_meV_per_atom": 48}, "notes_on_the_results": {"notes": ["By their coarse meshes of k-points, the list's energies can be several meV off.", "The magnetic order is undecided, since the lowest states are too close to rank with confidence. One of them has a net moment of 1.2 μB per formula unit, and the values are for another. Spins are parallel out to 6.25 Å, and opposed in all of the V–V pairs at 7.68 Å and in none at 7.90 Å. The spins form alternating (001) layers, 7.7 Å apart.", "This is the lowest state found from 11 collinear starts. The list's distances and energies, per V, are from rougher runs with fewer k-points, on the structure relaxed from parallel spins. With the two compared states relaxed and with the full k-points, this state lies 3.6 meV per V below parallel spins. The list leaves out further states, from +14.8 up."]}}